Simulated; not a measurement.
{"formula": "Ti5Co4Rh", "space_group": "P4/mmm", "property": "orbital make-up of the electronic states", "method": {"name": "r²SCAN, with Löwdin's projections of the states", "program": "our DFT code", "known_error": "In our tests on 61 crystals, our DFT code and VASP agreed within 0.05 eV on a centre and 1 point on a share nine times in ten, but another choice of orbitals often changes a share by 10 to 60% of itself, and typically moves a centre by 0.1 eV, or by 0.3 for an early metal's d and 0.7 for a metal's p."}, "notes": ["Our DFT code projects the states on free atoms' orbitals, made orthogonal by Löwdin's method, and our own script averages over energy, so counts and shares are approximate.", "A shell's centre is the mean energy of the middle 80% of its filled states, over all its element's atoms, and its marks are the means around their 10% and 90% points. Its count includes its share of the bonds, so a formally empty shell has one too.", "Energies are from the Fermi level, and states are counted down to −12 eV, or −17 for Ti 3d. A shell may have gaps between its marks, so its centre is a mean and needn't be a level. Weight in a distant band can pull a mark far out, and the centre too.", "Densities of states are of both spins, and are converged to about 5%, except beside narrow peaks and in dips. Those at the Fermi level are averaged over about 0.1 eV, so beside a steep edge they take in its tail.", "The rest of the states lies in shells that aren't named, such as most elements' outer s, or in no orbital, as between the atoms. Most metals' empty p shells aren't projected on, so their neighbours' counts and shares take in part of that weight.", "The remaining notes are on the crystal's structure and ground state.", "r²SCAN puts the magnetic metals Cr, Fe and Co too low in energy beside many of their compounds, so one that has been made can seem unstable, most of all where that element is among its competing phases.", "r²SCAN can give a metal moments that are too large, or that the real one lacks, and can choose the wrong order."], "caution": "The crystal's structure or ground state is in some doubt; see the notes after the results.", "values": {"filled_shells": {"Ti 3d": {"electrons_per_atom": 2.9, "centre_eV": -2.43, "lower_mark_eV": -4.4, "upper_mark_eV": -0.5}, "Co 3d": {"electrons_per_atom": 7.8, "centre_eV": -2.71, "lower_mark_eV": -4.1, "upper_mark_eV": -1.5}, "Rh 4d": {"electrons_per_atom": 8.3, "centre_eV": -3.66, "lower_mark_eV": -5.0, "upper_mark_eV": -2.1}}, "states_at_the_fermi_level_per_eV_per_atom": 0.58, "mean_states_per_eV_per_atom_in_ranges_from_the_fermi_level": {"−1.5 to 0 eV": 0.58, "−0.3 to 0 eV": 0.55, "0 to 0.3 eV": 0.87, "0 to 1.5 eV": 1.46}, "shares_at_the_fermi_level_percent": {"Ti 3d": 67, "Co 3d": 13, "Rh 4d": 7, "the rest": 13}, "states_at_the_fermi_level_per_eV_per_atom_of_its_element": {"Ti 3d": 0.78, "Co 3d": 0.19, "Rh 4d": 0.42}}, "structure": {"cell": {"a": 2.995, "c": 15.197}, "sites": [["Ti", "1a", 0, 0, 0], ["Ti", "2g", 0, 0, 0.1963], ["Ti", "2g", 0, 0, 0.3924], ["Co", "2h", 0.5, 0.5, 0.0976], ["Co", "2h", 0.5, 0.5, 0.2958], ["Rh", "1d", 0.5, 0.5, 0.5]], "relaxed_in": "r²SCAN", "starting_structure": "a calculated one from the Alexandria database"}, "ground_state": {"method": "r²SCAN", "program": "our DFT code", "energy_above_hull_meV_per_atom": 1, "magnetic_order": "antiferromagnetic", "kind_of_order_is_decided_in_this_method": false}, "notes_on_the_results": {"notes": ["Within 1.5 eV of the Fermi level the density of states, per eV and atom and averaged over about 0.1 eV, is highest (2.64) at +1.20 eV. Within 1.5 eV of the Fermi level it is lowest (0.37) at −0.60 eV.", "The remaining notes are on the crystal's structure and ground state.", "The magnetic order is undecided, since the lowest states are too close to rank with confidence."]}, "run_times": {"this_property": ["Our DFT code, r²SCAN single point with density of states (20 atoms, 432 k-points, 1,452-point k-mesh for the density of states, spin-polarised): 3.1 min on 16 vCPUs (AMD EPYC)."]}}